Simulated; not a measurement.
{"formula": "SrPdWO6", "space_group": "P312", "property": "Raman spectrum", "method": {"name": "harmonic modes at Γ, from force constants, Born charges and Raman tensors by perturbation theory in r²SCAN, with Placzek's formula for a powder's areas at 532 nm and 300 K, off resonance", "program": "The DFT code, with our own scripts for the modes, their symmetries and their areas", "known_error": "In our tests on 40 insulators, half of 110 measured Raman lines were met within 1.4%, and nine in ten within 7%; the line of largest area was the one that is measured strongest in 8 of 10 crystals (whose spectra we took from memory), and no efficiency was set against a measured one."}, "notes": ["Strongest means of largest area. Widths aren't calculated, and a narrow line may stand taller.", "Only a few kinds of bond are examined in naming a mode's motion, so it may also stretch others.", "Polar modes are given at their transverse frequencies, with only the Raman area that is scattered within about 15 cm⁻¹ of those. Their longitudinal and oblique waves scatter at other frequencies, and are left out of the lines, the total and the shares.", "Stability away from Γ wasn't calculated.", "The values leave out spin–orbit coupling.", "The remaining notes are on the crystal's structure and ground state.", "In our tests on compounds of Rh, Ir, Pd, Pt or Au with oxygen or a halogen, the gap in r²SCAN was typically 30 to 50% narrower than HSE06's, which may itself be too wide."], "caution": "Some of these results are doubtful; see the notes after them.", "values": {"lines_allowed_by_symmetry": 11, "strongest_line_cm-1": 586, "strongest_line_percent_of_area": 48, "strongest_line_efficiency_1e-9_per_cm_per_sr": 1600, "total_efficiency_1e-9_per_cm_per_sr": 3300, "lines": [{"frequency_cm-1": 123, "symmetry": "E", "area_percent_of_strongest": "<1", "kinetic_energy_and_motion": "Sr 81%"}, {"frequency_cm-1": 188, "symmetry": "E", "area_percent_of_strongest": 1, "kinetic_energy_and_motion": "O 78%"}, {"frequency_cm-1": 253, "symmetry": "E", "area_percent_of_strongest": 9, "kinetic_energy_and_motion": "O 50%, W 34%, Pd 16%"}, {"frequency_cm-1": 318, "symmetry": "A1", "area_percent_of_strongest": 4, "kinetic_energy_and_motion": "O 100%"}, {"frequency_cm-1": 322, "symmetry": "E", "area_percent_of_strongest": 12, "kinetic_energy_and_motion": "O 75%, Pd 24%"}, {"frequency_cm-1": 480, "symmetry": "E", "area_percent_of_strongest": 2, "kinetic_energy_and_motion": "O 79%, Pd 19%; stretches Pd–O"}, {"frequency_cm-1": 533, "symmetry": "E", "area_percent_of_strongest": 29, "kinetic_energy_and_motion": "O 100%; stretches Pd–O"}, {"frequency_cm-1": 586, "symmetry": "E", "area_percent_of_strongest": 39, "kinetic_energy_and_motion": "O 98%; stretches W–O"}, {"frequency_cm-1": 586, "symmetry": "A1", "area_percent_of_strongest": 100, "kinetic_energy_and_motion": "O 100%; stretches Pd–O"}, {"frequency_cm-1": 611, "symmetry": "E", "area_percent_of_strongest": 7, "kinetic_energy_and_motion": "O 94%; stretches W–O"}, {"frequency_cm-1": 773, "symmetry": "A1", "area_percent_of_strongest": 3, "kinetic_energy_and_motion": "O 100%; stretches W–O"}], "optical_modes_by_where_symmetry_allows_them": {"Raman": "3A1", "infrared": "5A2", "Raman and infrared": "8E"}, "mean_electronic_permittivity": 5.17}, "structure": {"cell": {"a": 5.215, "c": 5.342}, "sites": [["Sr", "1a", 0, 0, 0], ["Pd", "1d", "1/3", "2/3", 0.5], ["W", "1f", "2/3", "1/3", 0.5], ["O", "6l", 0.3824, 0.0112, 0.702]], "relaxed_in": "r²SCAN", "starting_structure": "a calculated one from the Alexandria database"}, "ground_state": {"method": "r²SCAN", "program": "dft", "energy_above_hull_meV_per_atom": 86, "magnetic_order": "none"}, "notes_on_the_results": {"notes": ["A spectrum might not resolve the strongest and the line at 586.1 cm⁻¹. As one line, they would have an efficiency of 2237 × 10⁻⁹ per cm and steradian, but only vibrations that symmetry makes equal count as one line here.", "In the vibration at 586 cm⁻¹, with the largest move of an atom taken as 0.1 Å, the first-order changes of length include +0.10 Å for Pd–O (2.00 Å long) and −0.07 Å for Sr–O (2.53 Å long).", "With a least direct gap of only 2.02 eV in r²SCAN, the Raman strengths are rough, and in our test a gap of 1.2 eV gave ZnO the wrong strongest line. They grow fast as a gap narrows, so any error in the gap shows in them, and a laser of 2.33 eV that is near the real gap, or above it, gives other strengths, by resonance."]}, "run_times": {"this_property": ["r²SCAN DFPT Γ-point phonons, permittivity and Born charges with their ground state (9 atoms, 5×5×5 k-mesh, further k-points of its own for the field's response): 22 s on 16 vCPUs (Intel Xeon).", "r²SCAN DFPT Raman tensors and χ⁽²⁾ with their ground state (9 atoms, 5×5×5 k-mesh, further k-points of its own for the field's response): 47 s on 16 vCPUs (Intel Xeon).", "Together these used 18 vCPU-minutes."]}}